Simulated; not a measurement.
{"formula": "Sc4Mg3Co2", "space_group": "P2/m", "property": "magnetic moments under pressure", "method": {"name": "r²SCAN, from cells of slightly less and more volume with the shape and atoms relaxed, at 0 K", "program": "dft", "known_error": "In our tests of r²SCAN on three strongly magnetic metals, the net moment's fall with pressure was within 12% of the measured one in two of them, but three times too small in YFe₂, and in 29 crystals whose d ln m/d ln V was 1 or more, another meta-GGA found no magnetic order in half, and typically differed by a factor of two in the rest."}, "notes": ["The remaining notes are on the crystal's structure and ground state.", "r²SCAN puts the magnetic metals Cr, Fe and Co too low in energy beside many of their compounds, so one that has been made can seem unstable, most of all where that element is among its competing phases.", "r²SCAN can give a metal moments that are too large, or that the real one lacks, and can choose the wrong order."], "caution": "The crystal's structure or ground state is in some doubt; see the notes after the results.", "values": {"log_moment_slope_with_log_volume": 1.19, "hydrostatic_bulk_modulus_GPa": 54.5}, "structure": {"cell": {"a": 7.363, "b": 3.364, "c": 7.918, "beta": 109.78}, "sites": [["Sc", "2m", 0.0983, 0, 0.7203], ["Sc", "2m", 0.3971, 0, 0.1699], ["Mg", "1b", 0, 0.5, 0], ["Mg", "2n", 0.2917, 0.5, 0.4935], ["Co", "2n", 0.3475, 0.5, 0.8904]], "relaxed_in": "r²SCAN", "starting_structure": "a calculated one, made by putting other elements into a structure from the Materials Project or the Crystallography Open Database and relaxing it with the learned potential PET-OMat"}, "ground_state": {"method": "r²SCAN", "program": "dft", "energy_above_hull_meV_per_atom": 85, "magnetic_order": "antiferromagnetic", "kind_of_order_is_decided_in_this_method": false}, "notes_on_the_results": {"notes": ["With 2% less and more volume (steps of 0.02 in ln V), and the shape and atoms relaxed, in the same magnetic order, the pressure changes by +1.13 and −1.04 GPa, which is a bulk modulus of 54.5 GPa. Each 1% of volume changes a by 0.38%, b by 0.29% and c by 0.34%, and the angles too.", "The integral of the spin density's size, which is 0.44 μB per atom, changes by −2.43% when squeezed and by +2.32% when stretched, so d ln m/d ln V is 1.19.", "The remaining notes are on the crystal's structure and ground state.", "The magnetic order is undecided, since the lowest states are too close to rank with confidence."]}, "run_times": {"this_property": ["r²SCAN relaxation in a fixed cell, 7 runs (18 atoms, 264 k-points, spin-polarised): from 53 s (2 steps) to 98 s (4 steps) on 16 vCPUs (AMD EPYC), summing to 8.8 min."]}}